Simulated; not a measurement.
{"defect": "a vacancy of O", "place": "6.1 Å into the amorphous HfO₂ from interface 2, monolayer MoS₂ over amorphous HfO₂", "stack": "amorphous HfO₂ on monolayer MoS₂", "series": ["the O vacancy in a stack of amorphous HfO₂ on monolayer MoS₂, by its depth at interface 2, monolayer MoS₂ over amorphous HfO₂"], "model": "The clean cell has 198 atoms and is 12.7 × 11.0 Å in the plane. It repeats 6 Å of monolayer MoS₂ and 13 Å of amorphous HfO₂, with no vacuum. The periodic stack alternates unstrained monolayer MoS₂ with amorphous HfO₂, whose outermost O atoms are 11 Å apart, across van der Waals gaps. One S atom has a weak bond of 2.9 Å to an exposed Hf. The oxide's faces have 2.9 hydroxyl groups per nm². The oxide was melted and quenched alone, between flat walls, on the learned potential NEP89, and then annealed on the learned potential PET-MAD, while a restraint kept the film from polarising along the normal. This one was chosen from 8 that r²SCAN+rVV10 relaxed, by their energies, gaps, built-in fields and odd coordinations. r²SCAN+rVV10 aged it by keeping whichever of 252 local disturbances lowered it without ordering the glass further, and relaxed its atoms and its period. It is one model of many possible local structures.", "method": "Plane-wave PAW DFT in our DFT code, with waves that fade out about a cutoff of 510 eV and end at 561, the one k-point (¼, ¼, ¼) and 0.01 eV of Gaussian smearing. The meta-GGA r²SCAN and the screened hybrid HSE06 each relaxed all the atoms, at a fixed lattice. In this stack r²SCAN has rVV10 and HSE06 has D3(BJ), and the others have no dispersion. In the model that corrects for periodic images, the sheet has its bulk crystal's permittivities over one layer's spacing, and a further 0.6 Å of vacuum, with smoothed edges, parts it from the insulator on each side. That width was fitted to the far atoms' potentials in 58 charged states of such stacks with glasses, and in five with h-BN. The learned potential PET-MAD, which knows no charge, relaxed 34 starts near this site and proposed 6 forms. Rough neutral single points, and then the relaxed states' orbitals, suggested which charges could be stable with the Fermi level between about -0.9 and 3.7 eV on HSE06's scale below. No charge past ±4 was tried, nor past ±2 in a cell that differs from the clean one only by an O atom or an added H. r²SCAN relaxed the likeliest forms, and some that were built by rule, with the charge +2, +1 or 0. In each charge that it held, it also relaxed any new form among the lowest two that another learned potential found from those forms and 32 or more distortions. That search had two rounds, whose starts and forms are counted together, repeats included. The second had more and other distortions, and handed up to twice as many forms to r²SCAN. HSE06 relaxed the lowest of them and further starts, with the charge +2, +1 or 0. Each charge's lowest state was then solved again, in every functional, with a free spin and a search for lower electronic states. A charge counts only if it stays at the defect. Its periodic images are removed by this study's own solution of Komsa and Pasquarello's model, with a Gaussian charge and a fitted dipole between layers of calculated permittivity, lined up at the far atoms. As a check, HSE06 relaxed each state again in a cell of twice the area, without that search. A layer's band edges are calculated apart, in the same functional on a k-mesh, and lined up by the potential at its inner atoms. They are the bulk material's, and lack a thin layer's confinement, though a monolayer's are those of the lone sheet. A crystal's have r²SCAN's shift from spin–orbit coupling, which nothing else has, and a glass's lie in the tails of its bands. No energy has vibrations or temperature.", "known_errors": "Against 10 measured levels of dangling bonds at Si and SiC under SiO₂, HSE06 was 0.58 eV off on average (28% of the gap). That failed our check, as it did no better between like cases than predicting no change. On Si its +1/0 levels were on average 0.31 eV too low (28%), and its 0/−1 levels 0.13 eV too high (12%). On SiC those of a C adatom over a second-layer C, which may not be the measured centre, were 2.01 eV too high (62%). Against 46 measured levels of main-group defects in bulk crystals, placed in the middle of such stacks' channels, HSE06 gave a value for 43, and was 0.13 eV off on average (7% of the gap). That missed our marks, but beat predicting no change between like cases. Against 24 measured levels of transition metals placed likewise, HSE06 was 0.18 eV off on average (13% of the gap). That passed our check. Against 9 measured levels in insulators, which are less surely assigned, HSE06 gave a value for 7, and was 0.54 eV off on average (8% of the insulator's calculated gap), mostly too low. That missed our marks, but beat predicting no change between like cases. Against 36 measured valence offsets at insulators, HSE06 was 0.73 eV off on average (36% of their size), mostly too low. That missed our marks, but beat predicting no change between like cases. HSE06's isotropic hyperfine couplings were a median of 22% from 9 measured ones. That missed our marks, but beat predicting no change between like cases. A 4×4 k-mesh moved r²SCAN's formation energies of seven defects by up to 0.03 eV (about 1%) in a stack on Si that is 12 Å wide, and a Si vacancy's by 0.18 eV (about 5%) in one of 11 Å. The search for forms had one round unless the method says two, and it can miss a lower one, above all in a glass. After one round, a harder search put some charge over 0.1 eV lower in r²SCAN in 18 of 70 random defects, by 0.55 eV on average (19% of those formation energies) and up to 1.3. After two, a third round did so in 8 of 50 others, by 0.47 eV on average (23% of those formation energies) and up to 1.0. A state with fewer than two unpaired electrons had our DFT code's light search for lower electronic states, and its standard one lowered none of 180 such states. In 139 defects, VASP's r²SCAN levels on the same structures differed by 0.02 eV on average (0.8% of the first layer's HSE06 gap).", "notes": ["A cell of twice the area moves HSE06's energy of charge +2 by -0.22 eV, so the values aren't converged to better than that.", "No vacancy was annealed. An ionic glass can close up around an ionised one, so charge +2 may reach lower forms, which would raise its levels. In two bulk cells of amorphous IGZO, anneals gained 0.5 to 0.9 eV, though much of that may have been the glass's own ageing.", "The defect may have further levels in its own layer's wider gap, since a charge whose orbital lies in the bands of monolayer MoS₂ can't be kept on it here.", "At a level outside the gap of monolayer MoS₂, one of the two charges would in time give its carrier to those bands. It stays at the defect here, since this thin cell's gap is wider or its own atoms hold it."], "conventions": "Edges, levels and orbitals count from each functional's own valence edge of monolayer MoS₂, where that layer comes nearest to the defect. A formation energy has the Fermi level there, and exchanges atoms with O₂ molecules. Atoms keep their numbers in the clean stack. The near atoms' places count from the defect's centre, with z across the layers. Each is at its periodic image nearest that, so a bond may cross the cell's edge. An IAO charge is an atom's charge in our DFT code's intrinsic atomic orbitals. A distortion leaves out any shift of the whole sheet against the film.", "the_site_in_the_clean_stack_in_HSE06": {"atoms": [{"atom": "O188", "bonds_angstrom": ["Hf 1.929", "Hf 2.045", "Hf 2.247"], "bond_angles_degrees": [104.8, 106.9, 148.2], "iao_charge": -0.7}], "distances_between_its_neighbours_angstrom": [3.36, 3.4, 3.82]}, "band_edges_eV": {"HSE06": {"monolayer MoS₂": {"valence": 0.0, "conduction": 2.12}, "amorphous HfO₂": {"valence": -0.87, "conduction": 4.69}}, "HISS": {"monolayer MoS₂": {"valence": 0.0, "conduction": 2.14}, "amorphous HfO₂": {"valence": -1.3, "conduction": 5.06}}, "TASK": {"monolayer MoS₂": {"valence": 0.0, "conduction": 1.76}, "amorphous HfO₂": {"valence": -0.39, "conduction": 4.93}}, "r²SCAN": {"monolayer MoS₂": {"valence": 0.0, "conduction": 1.73}, "amorphous HfO₂": {"valence": -0.46, "conduction": 3.95}}}, "lowest held charges as the Fermi level rises through the gap of monolayer MoS₂": {"HSE06": ["+2"], "HISS": ["+2"], "TASK": ["+2"], "r²SCAN": ["+2"]}, "charge_transition_levels": [{"charges": "+2/+1", "eV": {"HSE06": 3.63, "HISS": 3.81, "TASK": 3.72, "r²SCAN": 3.27}, "against monolayer MoS₂": {"over the conduction edge": ["HSE06", "HISS", "TASK", "r²SCAN"]}, "in_HSE06": {"both_charges_can_be_the_lowest": false, "note": "The two charges differ in their bonds, so the distortion and any relaxation energy include that rebonding, which may have a barrier.", "from the edges of monolayer MoS₂, eV": {"over_valence": 3.63, "under_conduction": -1.51}, "from the edges of amorphous HfO₂, eV": {"over_valence": 4.5, "under_conduction": 1.05}, "at the fixed atoms of charge +1": {"vertical_level_eV": 1.54, "relaxation_energy_eV": 2.1}, "eV in a cell of twice the area": 3.85}}, {"charges": "+2/0", "eV": {"HSE06": 3.35, "HISS": 3.57, "TASK": 3.37}, "against monolayer MoS₂": {"over the conduction edge": ["HSE06", "HISS", "TASK"]}, "in_HSE06": {"both_charges_can_be_the_lowest": true, "mass_weighted_distortion_angstrom_root_u": 20.7, "note": "The two charges differ in their bonds, so the distortion and any relaxation energy include that rebonding, which may have a barrier.", "from the edges of monolayer MoS₂, eV": {"over_valence": 3.35, "under_conduction": -1.23}, "from the edges of amorphous HfO₂, eV": {"over_valence": 4.22, "under_conduction": 1.33}, "eV in a cell of twice the area": 3.46}}, {"charges": "+1/0", "eV": {"HSE06": 3.07, "HISS": 3.32, "TASK": 3.02}, "against monolayer MoS₂": {"over the conduction edge": ["HSE06", "HISS", "TASK"]}, "in_HSE06": {"both_charges_can_be_the_lowest": false, "mass_weighted_distortion_angstrom_root_u": 9.4, "note": "The two charges differ in their bonds, so the distortion and any relaxation energy include that rebonding, which may have a barrier.", "from the edges of monolayer MoS₂, eV": {"over_valence": 3.07, "under_conduction": -0.95}, "from the edges of amorphous HfO₂, eV": {"over_valence": 3.94, "under_conduction": 1.61}, "at the fixed atoms of charge 0": {"vertical_level_eV": 1.77, "relaxation_energy_eV": 1.3}, "eV in a cell of twice the area": 3.07}}], "U = E(q+1) + E(q−1) − 2E(q), in eV, by q": {"+1": {"HSE06": -0.56, "HISS": -0.49, "TASK": -0.7}}, "charge_states": [{"charge": "+2", "formation_energy_eV": {"HSE06": -0.28, "HISS": -0.55, "r²SCAN": 0.58}, "in_HSE06": {"net_spin_moment_mu_B": 0, "atoms": [{"atom": "Hf54", "bonds_angstrom": {"O102": 1.952, "O169": 2.077, "O134": 2.137, "O118": 2.138, "O112": 2.22, "O105": 2.38, "O172": 2.601}, "iao_charge": 1.6, "iao_charge_in_the_clean_stack": 1.54}, {"atom": "Hf64", "bonds_angstrom": {"O103": 1.941, "O164": 2.078, "O184": 2.086, "O122": 2.107, "O153": 2.142, "O119": 2.373}, "iao_charge": 1.55, "iao_charge_in_the_clean_stack": 1.58}, {"atom": "Hf80", "bonds_angstrom": {"O187": 1.997, "O182": 2.084, "O164": 2.092, "O112": 2.148, "O142": 2.217, "O163": 2.251}, "iao_charge": 1.58, "iao_charge_in_the_clean_stack": 1.58}], "distances_across_the_defect_angstrom": {"Hf64–Hf80": 3.85, "Hf54–Hf80": 4.06, "Hf54–Hf64": 5.17}, "new_bonds_angstrom": {"Hf52–O143": 2.34, "Hf54–O105": 2.38, "Hf54–O118": 2.14, "Hf58–O159": 2.49, "Hf61–O184": 2.82, "Hf64–O119": 2.37}, "largest_move_of_a_host_atom_angstrom": {"within 5 Å": 0.9, "beyond": 0.33}, "included_correction_for_periodic_images_eV": 0.15, "near_atoms_angstrom": {"O164": [2.12, -0.17, 0.82], "Hf80": [1.09, -1.96, 0.49], "O112": [-0.81, -2.12, -0.5], "O142": [-0.03, -1.1, 2.2], "Hf64": [1.63, 1.85, 0.71], "O172": [-0.99, 1.03, -2.17], "O187": [1.6, -1.6, -1.41], "O103": [0.31, 1.71, 2.13], "Hf54": [-2.49, -0.76, -1.02], "O102": [-2.61, 1.02, -0.22], "O122": [0.04, 2.91, -0.18], "O153": [2.17, 1.9, -1.36], "O134": [-2.92, -1.55, 0.92], "Hf56": [0.4, 2.67, -2.18], "O169": [-1.62, -1.36, -2.81], "Hf94": [0.19, -2.43, -2.63], "Hf82": [0.29, 0.41, 3.67], "O163": [0.03, -3.65, 1.54], "O182": [2.22, -3.68, 0.17], "O119": [3.97, 1.75, 1.07], "O184": [2.5, 3.29, 1.94], "O105": [-3.85, 0.46, -2.54], "O118": [-4.54, -1.36, -0.99]}}, "change of HSE06's formation energy in a cell of twice the area, eV": -0.22}, {"charge": "+1", "formation_energy_eV": {"HSE06": 3.35, "HISS": 3.26, "r²SCAN": 3.86}, "in_HSE06": {"net_spin_moment_mu_B": 1, "atoms": [{"atom": "Hf54", "bonds_angstrom": {"O102": 1.982, "O169": 2.054, "O112": 2.117, "O134": 2.175, "O172": 2.222}, "iao_charge": 1.29, "iao_charge_in_the_clean_stack": 1.54}, {"atom": "Hf64", "bonds_angstrom": {"O103": 1.949, "O164": 2.07, "O184": 2.094, "O153": 2.117, "O122": 2.118, "O119": 2.484}, "iao_charge": 1.53, "iao_charge_in_the_clean_stack": 1.58}, {"atom": "Hf80", "bonds_angstrom": {"O187": 2.029, "O164": 2.079, "O182": 2.082, "O112": 2.109, "O142": 2.234, "O163": 2.316, "O147": 2.791}, "iao_charge": 1.5, "iao_charge_in_the_clean_stack": 1.58}], "distances_across_the_defect_angstrom": {"Hf54–Hf80": 3.47, "Hf64–Hf80": 3.78, "Hf54–Hf64": 4.27}, "new_bonds_angstrom": {"Hf64–O119": 2.48}, "largest_move_of_a_host_atom_angstrom": {"within 5 Å": 0.43, "beyond": 0.15}, "hirshfeld_spins": {"Hf54": 0.56, "Hf80": 0.1}, "hyperfine_couplings_MHz": [{"atom": "Hf54", "isotope": "Hf-177", "isotropic": 659.5, "principal_values": [652.9, 656.3, 669.4]}, {"atom": "O142", "isotope": "O-17", "isotropic": -17.4, "principal_values": [-21.5, -15.4, -15.4]}, {"atom": "O187", "isotope": "O-17", "isotropic": -10.5, "principal_values": [-16.5, -7.6, -7.4]}, {"atom": "O112", "isotope": "O-17", "isotropic": -9.2, "principal_values": [-15.2, -6.4, -6.1]}], "localised_orbitals": [{"eV": 1.96, "spin": "up", "filling": 1.0, "share_on_the_near_atoms": 0.92, "largest_shares": {"Hf54": 0.5}}], "included_correction_for_periodic_images_eV": 0.05, "near_atoms_angstrom": {"Hf54": [-1.69, -0.55, -0.75], "Hf80": [1.2, -1.99, 0.53], "O164": [2.2, -0.21, 0.89], "Hf64": [1.6, 1.76, 0.69], "O112": [-0.62, -2.36, -0.48], "O142": [0.01, -1.14, 2.22], "O172": [-1.0, 1.06, -2.12], "O187": [1.67, -1.54, -1.39], "O103": [0.32, 1.67, 2.16], "O122": [0.02, 2.88, -0.16], "O102": [-2.75, 1.06, -0.29], "O153": [2.15, 1.92, -1.35], "O134": [-2.77, -1.51, 0.87], "O169": [-1.48, -1.3, -2.66], "Hf56": [0.39, 2.71, -2.16], "Hf94": [0.29, -2.46, -2.61], "Hf82": [0.33, 0.38, 3.7], "O163": [0.07, -3.71, 1.6], "O182": [2.27, -3.73, 0.12], "O184": [2.5, 3.2, 1.92], "O119": [4.06, 1.71, 1.07], "O147": [2.03, -3.28, 2.87]}}, "change of HSE06's formation energy in a cell of twice the area, eV": -0.01}, {"charge": "0", "formation_energy_eV": {"HSE06": 6.42, "HISS": 6.58}, "in_HSE06": {"net_spin_moment_mu_B": 0, "atoms": [{"atom": "Hf54", "bonds_angstrom": {"O102": 1.988, "O169": 2.074, "O112": 2.121, "O172": 2.198, "O134": 2.243, "Hf64": 3.504}, "iao_charge": 1.19, "iao_charge_in_the_clean_stack": 1.54}, {"atom": "Hf64", "bonds_angstrom": {"O103": 1.943, "O164": 2.059, "O122": 2.078, "O153": 2.141, "O184": 2.379, "Hf54": 3.504}, "iao_charge": 1.35, "iao_charge_in_the_clean_stack": 1.58}, {"atom": "Hf80", "bonds_angstrom": {"O187": 2.054, "O164": 2.07, "O112": 2.102, "O182": 2.138, "O142": 2.245, "O163": 2.328, "O147": 2.798}, "iao_charge": 1.41, "iao_charge_in_the_clean_stack": 1.58}], "distances_across_the_defect_angstrom": {"Hf54–Hf80": 3.31, "Hf64–Hf80": 3.38, "Hf54–Hf64": 3.5}, "largest_move_of_a_host_atom_angstrom": {"within 5 Å": 0.2, "beyond": 0.06}, "localised_orbitals": [{"eV": 2.1, "spin": "both", "filling": 1.0, "share_on_the_near_atoms": 0.92, "largest_shares": {"Hf54": 0.35, "Hf64": 0.23, "Hf80": 0.09}}], "included_correction_for_periodic_images_eV": 0.0, "near_atoms_angstrom": {"Hf54": [-1.5, -0.44, -0.69], "Hf64": [1.18, 1.45, 0.54], "Hf80": [1.18, -1.94, 0.56], "O112": [-0.6, -2.35, -0.47], "O164": [2.29, -0.23, 0.96], "O142": [0.04, -1.12, 2.31], "O172": [-1.03, 1.12, -2.16], "O187": [1.72, -1.55, -1.39], "O103": [0.26, 1.67, 2.24], "O122": [-0.14, 2.86, -0.23], "O102": [-2.75, 1.06, -0.3], "O153": [2.09, 1.92, -1.34], "O169": [-1.4, -1.24, -2.6], "O134": [-2.73, -1.48, 0.88], "Hf56": [0.36, 2.76, -2.2], "Hf94": [0.31, -2.45, -2.58], "Hf82": [0.33, 0.36, 3.8], "O163": [0.07, -3.69, 1.61], "O184": [2.53, 2.92, 1.83], "O182": [2.27, -3.72, 0.09], "O147": [2.05, -3.28, 2.85]}}, "change of HSE06's formation energy in a cell of twice the area, eV": 0.0}], "to_add_to_HSE06's_formation_energies_eV": {"with O from amorphous HfO₂ that is in equilibrium with the element Hf": -5.25}, "charges_tried_and_not_held": {"r²SCAN": {"0": "an electron lay in the stack's own empty states, wholly or in part"}}, "agreement_of_the_functionals": {"formation_energies_of_one_sign": "2 of 3"}, "run_times": ["r²SCAN relaxation in our DFT code, 11 runs (197 to 198 atoms): 98 to 982 s each on 16 vCPUs (AMD EPYC, Intel Xeon).", "search of the defect's forms with the learned potential PET-MAD, 2 runs (197 atoms): 168 to 216 s each on 16 vCPUs (AMD EPYC).", "r²SCAN single point with a search for lower states in our DFT code, 3 runs (197 to 198 atoms): 252 to 994 s each on 16 vCPUs (AMD EPYC, Intel Xeon).", "r²SCAN rough single points on the proposed forms in our DFT code (197 atoms): 414 s on 16 vCPUs (Intel Xeon).", "relaxations with a learned potential, and not DFT, 4 runs (197 atoms): 9 to 17 s each on one shared H100.", "HSE06 relaxation in our DFT code, 4 runs (197 to 198 atoms): 564 to 2,720 s each on 16 vCPUs (AMD EPYC).", "HSE06 single point with a search for lower states in our DFT code (198 atoms): 58 s on one H200.", "HSE06 single point with a search for lower states in our DFT code, 5 runs (197 atoms): 1,135 to 1,670 s each on 32 vCPUs (AMD EPYC, Intel Xeon).", "HISS single point with a search for lower states in our DFT code, 3 runs (197 atoms): 1,793 to 4,042 s each on 32 vCPUs (AMD EPYC, Intel Xeon).", "HISS single point with a search for lower states in our DFT code (198 atoms): 92 s on one H100.", "TASK single point with a search for lower states in our DFT code, 4 runs (197 to 198 atoms): 451 to 2,010 s each on 16 vCPUs (AMD EPYC, Intel Xeon).", "HSE06 relaxation in our DFT code (396 atoms): 50 s on one H200.", "HSE06 relaxation in our DFT code, 3 runs (395 atoms): 65 to 132 s each on one H100."]}